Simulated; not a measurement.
{"property": "core-level binding energies and their shifts (XPS)", "surface": "α-cristobalite SiO₂(101) with 4.9 Cl per nm²", "species": "O3 (ozone), after a reaction on the surface. It has become ClO3 (with Cl from the slab, bonded to the surface's Si). Within the slab 1 Si–Cl bond opened.", "structure_from": "r²SCAN+rVV10 in our DFT code relaxed it, after a search with a learned potential. That search was for the whole adsorbate and met this product on the way, so other products may lie lower, and the barrier to it wasn't calculated. In that functional it lies at -0.51 eV from the clean slab and the free adsorbate.", "series": ["Core levels of the products of the adsorption of oxidants on α-cristobalite SiO₂(101) with 4.9 Cl per nm², changing the oxidant", "Core levels of the products of the adsorption of O3 on α-cristobalite SiO₂(101), changing how the surface is ended"], "slab": "The slab was cut from the bulk crystal, with two sheets of tetrahedra. Its lowest layers are held at the bulk's places, and their cut bonds are capped with H. Its top was annealed with the learned potential PET-MAD-S 1.6, and r²SCAN+rVV10 then chose among several forms. Here its cell has 59 O, 32 Si, 8 H and 8 Cl in all, on 1.63 nm², which makes 0.61 of the added species per nm².", "definition": "A binding energy is the energy that takes one electron out of that atom's core shell, with the other electrons relaxed and the nuclei held, as in the main line of an X-ray photoelectron spectrum (XPS). It counts from the clean face's vacuum level, with the substrate's own lines held where they are on the clean face, as spectra are aligned in practice. A measured spectrum counts from the sample's Fermi level, and so lies several eV lower, so it's the distances between the lines here, the substrate's included, that compare with one. A shift is this line less the other, so that a positive one is a higher binding energy. Its initial-state part is the change in the depth of the shell's Kohn–Sham level without a hole, and its final-state part is the rest, which is negative where the hole is better screened. Satellites, multiplets and vibrations are left out.", "method": "Plane-wave PAW DFT in VASP 6.6.1, in r²SCAN, HSE06 and PBEsol, all on that one structure, with a cutoff of 450 eV, real-space projectors, Gaussian smearing of 0.05 eV, the Γ point, and the Coulomb kernel cut off across the vacuum. The PAW files are O, Si_GW, H and Cl_GW. Each energy is the difference of two self-consistent total energies, with and without the hole (ΔSCF). The hole is spherical and has no spin, and the rest of the core is frozen. The runs have no spin. The electron leaves the slab. Our own classical correction turns the thin slab, with a hole in every cell, into a thick solid with one hole. It treats the hole as a charge in a layered dielectric (after Komsa and Pasquarello, Phys. Rev. Lett. 110, 095505, 2013), whose permittivity is the slab's own answer to a field in r²SCAN. With a hole the bands' fillings are held, with few or no empty bands, so VASP's warnings of too few bands and of their order are expected. The energy is minimised until a step gains under 3 meV, or for at most 16 steps (twice, if those still gain over 30), in PBEsol from the ground state's orbitals, and then in each other functional from the last one's. That aims at the state which grows out of the ground state, though where the hole pulls an empty level down, electrons can drift into it. Charges are Bader's, from critic2, and count the hole's own. They're only a rough guide to a shift, since a hole makes its atom's basin swell, and the border between two atoms of one element moves easily. So a species' gain of Bader electrons overstates what the hole draws from the slab, most of all where its atom is bonded to the surface. A bond here is a distance within about 0.4 Å of the sum of two covalent radii.", "scale": "The calculation gives only differences, so each functional is made to match one measured line of each element, which no shift depends on: O 1s at 539.9 eV in H2O gas (as given by Ozaki et al., 2016); Si 2p3/2 at 107.1 eV in SiH4 gas (our estimate from the 107.3 eV that Ozaki et al., 2016 give for Si 2p, which we take for the doublet's centre); Cl 2p3/2 at 207.39 eV in HCl gas (as given by Beach, 1985).", "known_errors": "Our lab check was on OH, water and small molecules on oxides, half of them on TiO₂. r²SCAN missed 14 measured shifts between two lines of one element in one sample by 0.30 eV on average, or 11% of their mean size (HSE06 by 0.31 eV and PBEsol by 0.29 eV), and by 1.1 at most, and had the right sign in 14 of the 14 of 0.2 eV or more. It missed 4 distances between lines of unlike elements by 0.34 eV on average, or 0.16% (HSE06 by 0.26 eV and PBEsol by 0.53 eV), and by 0.5 at most. That met our own marks. It had no case like this one, with such a species on this sort of substrate, so these values' errors may be larger. On the molecules by which we chose the PAW files, r²SCAN's shifts differed on average from those of all-electron PySCF, whose whole core relaxes, by 0.03 eV for O (2%; 8 molecules; 0.05 eV in the final-state part alone), 0.18 eV for Si (7%; 6 molecules; 0.11 eV in the final-state part alone) and 0.09 eV for Cl (3%; 7 molecules; 0.03 eV in the final-state part alone). In tests on a few insulators and semiconductors, a line moved by 0.03 eV on average and 0.16 at most with the holes twice as far apart, at the same coverage (21 holes, in PBEsol); by 0.03 eV on average and 0.10 at most with a thicker slab (9 holes, in PBEsol); by 0.01 eV on average and 0.08 at most with a finer k-mesh (15 holes, in PBEsol); by 0.03 eV on average and 0.13 at most with a cutoff of 600 eV and exact projectors (9 holes, in r²SCAN). Between our thin slabs of one compound, the distance of the substrate's own lines from each other varies by up to about 0.4 eV (0.7 in SrTiO₃). No shift of a surface species from a free molecule was checked against measurements, and such a one also has the error of the face's vacuum level. The lines are for this coverage, and include the field of the species in the other cells. In three PBEsol tests outside metals, a quarter of the coverage moved a line by 0.14 to 0.37 eV, or 14 to 27% of the species' change to the vacuum level. A line also depends on its structure: bonds 0.02 Å shorter moved one molecule's Hf 4f by 0.22 eV.", "substrate": {"about": "Its own lines are of a hole on one atom near the clean slab's middle, which is only 5 Å under its outermost atoms, moved by their initial-state shifts to the mean of that element's atoms there.", "binding_energy_eV": {"Si 2p3/2": {"r²SCAN": 109.04, "HSE06": 109.07, "PBEsol": 108.77}, "O 1s": {"r²SCAN": 538.46, "HSE06": 538.41, "PBEsol": 538.41}}, "electronic_permittivity_in_the_slab's_middle_in_r²SCAN": 2.2, "change_of_the_vacuum_level_from_the_clean_face's_in_r²SCAN_eV": 0.04}, "lines": [{"line": "O 1s", "atom": "O1", "which_is": "O in O3, bonded to O, and to Si of the surface", "atoms_like_it_with_itself": 1, "bond_lengths_ang": {"O": [1.53], "surface Si": [1.66]}, "height_over_the_clean_face's_outermost_heavy_atom_ang": -0.8, "doubt": "Its energy was slow to settle, probably as electrons drifted into a level that the hole pulls down. So every functional's value may include some or all of that transfer, and a measured line may be split, or lie higher. ", "binding_energy_eV": {"r²SCAN": 538.37, "HSE06": 538.49, "PBEsol": 538.29}, "shifts": [{"from": "the substrate's own line", "eV": {"r²SCAN": -0.08, "HSE06": 0.08, "PBEsol": -0.11}, "initial-state_part_in_r²SCAN_eV": 1.0, "final-state_part_in_r²SCAN_eV": -1.08}, {"from": "free O3's O bonded to O", "eV": {"r²SCAN": -3.38, "HSE06": -3.26, "PBEsol": -3.48}, "initial-state_part_in_r²SCAN_eV": -1.03, "final-state_part_in_r²SCAN_eV": -2.35}], "in_r²SCAN": {"bader_charge_without_and_with_the_hole_e": [-0.85, -0.54], "species'_gain_of_bader_electrons_with_the_hole": 0.42, "correction_for_the_hole's_images_already_included_eV": 2.03}}, {"line": "O 1s", "atom": "O2", "which_is": "O in O3, bonded to O, and to Cl of the surface", "atoms_like_it_with_itself": 1, "bond_lengths_ang": {"O": [1.29], "surface Cl": [1.82]}, "height_over_the_clean_face's_outermost_heavy_atom_ang": 1.1, "doubt": "Its energy was slow to settle, probably as electrons drifted into a level that the hole pulls down. So every functional's value may include some or all of that transfer, and a measured line may be split, or lie higher. ", "binding_energy_eV": {"r²SCAN": 541.27, "HSE06": 541.35, "PBEsol": 541.19}, "shifts": [{"from": "the substrate's own line", "eV": {"r²SCAN": 2.81, "HSE06": 2.93, "PBEsol": 2.79}, "initial-state_part_in_r²SCAN_eV": 3.71, "final-state_part_in_r²SCAN_eV": -0.9}, {"from": "free O3's O bonded to O", "eV": {"r²SCAN": -0.48, "HSE06": -0.41, "PBEsol": -0.58}, "initial-state_part_in_r²SCAN_eV": 1.68, "final-state_part_in_r²SCAN_eV": -2.16}], "in_r²SCAN": {"bader_charge_without_and_with_the_hole_e": [-0.1, -0.06], "species'_gain_of_bader_electrons_with_the_hole": 0.58, "correction_for_the_hole's_images_already_included_eV": 2.07}}, {"line": "O 1s", "atom": "O3", "which_is": "O in O3, bonded to 2 O", "atoms_like_it_with_itself": 1, "bond_lengths_ang": {"O": [1.29, 1.53]}, "height_over_the_clean_face's_outermost_heavy_atom_ang": 0.1, "doubt": "Its energy was slow to settle, probably as electrons drifted into a level that the hole pulls down. So every functional's value may include some or all of that transfer, and a measured line may be split, or lie higher. ", "binding_energy_eV": {"r²SCAN": 541.74, "HSE06": 541.88, "PBEsol": 541.67}, "shifts": [{"from": "the substrate's own line", "eV": {"r²SCAN": 3.29, "HSE06": 3.46, "PBEsol": 3.27}, "initial-state_part_in_r²SCAN_eV": 4.17, "final-state_part_in_r²SCAN_eV": -0.88}, {"from": "free O3's O bonded to 2 O", "eV": {"r²SCAN": -5.55, "HSE06": -5.64, "PBEsol": -5.58}, "initial-state_part_in_r²SCAN_eV": -2.86, "final-state_part_in_r²SCAN_eV": -2.69}], "in_r²SCAN": {"bader_charge_without_and_with_the_hole_e": [0.04, 0.05], "species'_gain_of_bader_electrons_with_the_hole": 0.54, "correction_for_the_hole's_images_already_included_eV": 2.04}}, {"line": "Si 2p3/2", "atom": "Si4", "which_is": "surface Si bonded to 3 O, and to O of the species", "atoms_like_it_with_itself": 1, "bond_lengths_ang": {"O": [1.61, 1.61, 1.61], "species O": [1.66]}, "height_over_the_clean_face's_outermost_heavy_atom_ang": -2.4, "binding_energy_eV": {"r²SCAN": 108.97, "HSE06": 109.03, "PBEsol": 108.69}, "shifts": [{"from": "the substrate's own line", "eV": {"r²SCAN": -0.07, "HSE06": -0.04, "PBEsol": -0.09}, "initial-state_part_in_r²SCAN_eV": -0.02, "final-state_part_in_r²SCAN_eV": -0.05}], "in_r²SCAN": {"bader_charge_without_and_with_the_hole_e": [3.22, 3.47], "correction_for_the_hole's_images_already_included_eV": 1.93}}, {"line": "Cl 2p3/2", "atom": "Cl5", "which_is": "surface Cl bonded to O of the species", "atoms_like_it_with_itself": 1, "bond_lengths_ang": {"species O": [1.82]}, "height_over_the_clean_face's_outermost_heavy_atom_ang": 0.6, "doubt": "Its energy was slow to settle, probably as electrons drifted into a level that the hole pulls down. So every functional's value may include some or all of that transfer, and a measured line may be split, or lie higher. ", "binding_energy_eV": {"r²SCAN": 205.73, "HSE06": 205.96, "PBEsol": 205.61}, "in_r²SCAN": {"bader_charge_without_and_with_the_hole_e": [0.08, 0.44], "correction_for_the_hole's_images_already_included_eV": 2.08}}], "agreement_of_the_functionals": {"shifts_whose_sign_they_agree_on": 5, "shifts_whose_sign_they_disagree_on": 0, "other_shifts_within_0.1_eV_of_zero_in_one_or_more": 2, "their_mean_span": "0.15 eV, or 7% of the shifts' mean size"}, "clean_face's_top_atoms'_binding_energies_in_r²SCAN_eV": ["Cl bonded to Si, 0.0 Å deep: 205.94", "Si bonded to 3 O and Cl, 1.9 Å deep: 109.19", "O bonded to 2 Si, 1.9 Å deep: 538.50", "Si bonded to 4 O, 2.9 Å deep: 109.10", "Cl bonded to Si, 0.4 Å deep: 205.95", "Si bonded to 3 O and Cl, 2.4 Å deep: 109.21", "O bonded to 2 Si, 2.3 Å deep: 538.48", "O bonded to 2 Si, 2.9 Å deep: 538.46"], "structure": {"about": "In Å, with z along the outward normal. The atoms with lines are numbered, and the rest of the species and the slab's nearest atoms follow.", "cell_ang": [[12.857, 0.0, 0.0], [-2.052, 12.692, 0.0], [0.0, 0.0, 20.0]], "atoms": ["O1 0.00 0.00 0.00", "O2 -0.70 -1.06 1.92", "O3 0.15 -1.19 0.95", "Si4 -0.15 -0.58 -1.54", "Cl5 -2.34 -1.75 1.50", "O 0.40 0.61 -2.48", "O -1.66 -0.96 -1.96", "O 0.77 -1.90 -1.72", "Si 0.60 -3.46 -2.07", "Si -3.12 -0.28 -2.05", "Si 1.18 2.01 -2.52", "O -4.14 -1.00 -1.04", "O -2.97 1.28 -1.68", "Cl -5.61 -2.68 0.84", "O 2.42 2.06 -1.49", "Cl 3.43 0.49 0.83"]}, "run_times": ["the ground state of a slab in VASP, in PBEsol and then r²SCAN and then HSE06, with its answer to a field (107 atoms): 1,136 s on 16 vCPUs (AMD EPYC).", "a core hole of a slab in VASP, in PBEsol and then r²SCAN and then HSE06, 5 runs (107 atoms): 710 to 1,607 s each on 16 vCPUs (AMD EPYC, Intel Xeon)."]}